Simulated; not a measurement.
{"formula": "SmMn2Ge2", "space_group": "I4/mmm", "property": "Bader charges", "method": {"name": "r²SCAN, with Bader's analysis of the density", "program": "our DFT code", "known_error": "In our tests on ten compounds of lanthanides with 4f in the core, our DFT code's charge on the lanthanide was 0.03 to 0.08 e higher than VASP's, and no other element's differed by more."}, "notes": ["A Bader charge is not an oxidation state: in a salt it's usually smaller, and in an alloy it also counts how the atoms share the space.", "Our own script averages the atoms' charges, and gives any maximum of the density on a bond between two like atoms of a non-metal or metalloid to those atoms.", "Electrons between the atoms, as in an electride, count as an atom's unless the density has a maximum there.", "The remaining notes are on the crystal's structure and ground state.", "Sm is calculated as trivalent, with its 4f electrons held in the core, so their moment and levels are left out. Its PAW file is pslibrary's, regenerated with an added f projector that was set by agreement with VASP.", "r²SCAN can give a metal moments that are too large, or that the real one lacks, and can choose the wrong order.", "r²SCAN's large moments on Mn made several metals' volumes over 5% too large in our tests."], "caution": "The crystal's structure or ground state is in some doubt; see the notes after the results.", "structure": {"cell": {"a": 4.128, "c": 10.905}, "sites": [["Sm", "2a", 0, 0, 0], ["Mn", "4d", 0, 0.5, 0.25], ["Ge", "4e", 0, 0, 0.3831]], "relaxed_in": "r²SCAN", "starting_structure": "a calculated one from the Materials Project"}, "values": {"mean_charges_e": {"Sm": 1.55, "Mn": 0.42, "Ge": -1.19}, "mean_basin_volumes_Å3": {"Sm": 19.2, "Mn": 14.2, "Ge": 22.6}}, "ground_state": {"method": "r²SCAN", "program": "our DFT code", "energy_above_hull_meV_per_atom": 0, "magnetic_order_without_4f_moments": "antiferromagnetic"}, "notes_on_the_results": {"notes": ["The remaining notes are on the crystal's structure and ground state.", "In its magnetic order, a distortion shifts atoms by up to 0.03 Å, which is averaged out in the structure that is given."]}, "run_times": {"this_property": ["Our DFT code, r²SCAN single point with Bader charges (20 atoms, 288 k-points, spin-polarised): 44 s on 16 vCPUs (AMD EPYC)."]}}